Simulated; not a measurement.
{"formula": "Na2TiO3", "space_group": "C2/c", "property": "relaxed structure and formation energy", "method": {"name": "r²SCAN", "program": "dft", "known_error": "On oxides and halides in our tests, it missed measured formation enthalpies by 0.07 eV per atom and volumes by 1% on average. Its competing phases and elements may have used one too. Put on one zero, their energies agreed within 0.13 meV per atom in nine of ten, but about one magnetic run in fifty ended in another state."}, "notes": ["A learned potential took the relaxation's first steps, and DFT finished it. No distortion of lower symmetry was looked for, except any that an order of spins or orbitals brings, so the crystal may be unstable against one.", "The hull is built from a list of measured and predicted phases of these elements, in the same method. Most of those were relaxed by a learned potential and then loosely by DFT, which in a few left the potential's cell as it was.", "In our tests the cohesive energies of 22 transition metals missed by 0.4 eV per atom on average, and a compound carries its elements' errors in proportion.", "A label such as O1 counts that element's sites, in the structure's order.", "The formation energy is relative to bcc Na, ω-Ti (lower in r²SCAN than its usual form) and O₂ molecules.", "In a wide-gap oxide of Ti, V, Nb, Ta, Mo or W, the gap in r²SCAN is typically 0 to 15% below the measured edge of absorption, by our tests."], "structure": {"cell": {"a": 9.891, "b": 6.445, "c": 5.531, "beta": 115.64}, "sites": [["Na", "8f", 0.1651, 0.0828, 0.0637], ["Ti", "4e", 0, 0.4161, 0.25], ["O", "4e", 0, 0.1415, 0.25], ["O", "8f", 0.1364, 0.4483, 0.065]], "relaxed_in": "r²SCAN", "before_relaxation": {"source": "a calculated one from the Materials Cloud three-dimensional crystals database, as copied in the data set Massive Atomic Diversity", "space_group": "C2/c", "cell": {"a": 9.931, "b": 6.464, "c": 5.521, "beta": 115.51}, "sites": [["Na", "8f", 0.1651, 0.083, 0.0635], ["Ti", "4e", 0, 0.4167, 0.25], ["O", "4e", 0, 0.143, 0.25], ["O", "8f", 0.1356, 0.4492, 0.0652]]}}, "values": {"formation_energy_eV_per_atom": -2.663, "energy_above_hull_meV_per_atom": 0, "cohesive_energy_eV_per_atom": 5.22, "band_gap_eV": 4.15, "gap_is_direct": false, "least_direct_gap_eV": 4.25, "density_g_per_cm3": 2.96, "volume_Å3_per_atom": 13.24, "magnetic_order": "none", "dimensions_of_bonding": 3, "is_polar": false, "nearest_neighbours_Å": {"Ti–O": 1.77, "Na–O": 2.31}, "neighbours": {"Na": "5 O (3 at 2.31 and 2 at 2.37 Å) [distorted NaO₅ trigonal bipyramid]", "Ti": "5 O (1 at 1.77, 2 at 1.89 and 2 at 2.03 Å) [TiO₅ trigonal bipyramid]", "O1": "1 Ti at 1.77 Å and 4 Na at 2.31 Å", "O2": "2 Ti at 1.89 and 2.03 Å (98° apart) and 3 Na (1 at 2.31 and 2 at 2.37 Å)"}, "shortest_distances_of_other_pairs_Å": {"Na–Na": 2.96, "Ti–Ti": 2.97, "Na–Ti": 3.13}, "lowest_mixture_of_other_formulas": [{"formula": "Na8Ti5O14", "space_group": "P-1", "share_of_atoms": 0.75, "formation_energy_eV_per_atom": -2.755, "structure_is_from": "the Materials Project"}, {"formula": "Na4TiO4", "space_group": "P-1", "share_of_atoms": 0.25, "formation_energy_eV_per_atom": -2.313, "structure_is_from": "the Materials Project"}], "energy_above_that_mixture_meV_per_atom": -19}, "measured": ["Measured on Na2TiO3 (phase not stated): density 3.19 g/cm³.", "Measured on Na2TiO3 (phase not stated): formation enthalpy -380 kcal/mol (298 K).", "Measured on Na2TiO3 (phase not stated): formation enthalpy -1591.2 kJ/mol (298 K).", "Measured on Na2TiO3 (cubic, Fm-3m): formation enthalpy -1552.7 kJ/mol (298 K)."], "notes_on_the_results": {"notes": ["Through its 5 O, Na shares edges with 4 Na and 2 Ti, and corners with 4 Na (Na–O–Na 102 to 161°) and 4 Ti. Through its 5 O, Ti shares edges with 4 Na and 2 Ti, and corners with 8 Na.", "Another structure of this formula, one from the Materials Project in space group C2/c too but with its atoms arranged differently, lies 6 meV per atom above the crystal.", "The relaxed crystal is itself among the listed phases, one from Alexandria.", "No moments survive from a start with parallel spins.", "The band gap is indirect, from Γ to a point near k = (0.47, 0, −0.24). The least direct gap lies at Γ. Here k is in the reciprocal axes of the conventional cell."]}, "run_times": {"relaxation_and_ground_state": ["r²SCAN single point, 2 runs (12 atoms): 8 s (60 k-points, spin-polarised) and 13 s (252 k-points) on 4 vCPUs (AMD EPYC).", "r²SCAN relaxation (12 atoms, 60 k-points, 6 steps): 12 s on 4 vCPUs (AMD EPYC).", "r²SCAN single point with band energies (12 atoms, 60 k-points, bands at 145 k-points): 9 s on 16 vCPUs (AMD EPYC).", "r²SCAN single point with band energies, 2 runs (12 atoms, 60 k-points): 6 s (bands at 15 k-points) and 7 s (bands at 16 k-points) on 4 vCPUs (AMD EPYC).", "Together these used 5.5 vCPU-minutes."]}}